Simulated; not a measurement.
{"formula": "MgCu4P2", "space_group": "P4_2/mnm", "property": "relaxed structure and formation energy", "method": {"name": "r²SCAN", "program": "dft", "known_error": "On compounds other than oxides and halides in our tests, it missed measured formation enthalpies by 0.06 eV per atom and volumes by 1.6% on average. Its competing phases and elements may have used any of our builds. Put on one zero, their energies agreed within 0.13 meV per atom in nine of ten, but about one magnetic run in fifty ended in another state."}, "notes": ["A learned potential took the relaxation's first steps, and DFT finished it. No distortion of lower symmetry was looked for, except any that an order of spins or orbitals brings, so the crystal may be unstable against one.", "The hull is built from a list of measured and predicted phases of these elements, in the same method. Most of those were relaxed by a learned potential and then loosely by DFT, which in a few left the potential's cell as it was.", "In our tests the cohesive energies of 22 transition metals missed by 0.4 eV per atom on average, and a compound carries its elements' errors in proportion.", "The states at the Fermi level are averaged over about 0.1 eV.", "The formation energy is relative to hcp Mg, fcc Cu and black P (measured enthalpies usually start from red P or else from white P, which lies higher).", "Our list of phases has no other structure of this formula, so none was compared."], "structure": {"cell": {"a": 7.125, "c": 3.732}, "sites": [["Mg", "2a", 0, 0, 0], ["Cu", "8i", 0.1722, 0.5769, 0], ["P", "4f", 0.2736, 0.2736, 0]], "relaxed_in": "r²SCAN", "before_relaxation": {"source": "a guess, made by putting other elements into another crystal's structure, and relaxing or resizing it with learned potentials", "space_group": "P4_2/mnm", "cell": {"a": 7.146, "c": 3.716}, "sites": [["Mg", "2a", 0, 0, 0], ["Cu", "8i", 0.1737, 0.5758, 0], ["P", "4f", 0.2721, 0.2721, 0]]}}, "values": {"formation_energy_eV_per_atom": -0.262, "energy_above_hull_meV_per_atom": 10, "cohesive_energy_eV_per_atom": 3.7, "band_gap_eV": 0.0, "states_at_fermi_level_per_eV_per_atom": 0.14, "unenhanced_sommerfeld_coefficient_mJ_per_K2_per_mol_of_atoms": 0.34, "density_g_per_cm3": 5.97, "volume_Å3_per_atom": 13.53, "magnetic_order": "none", "dimensions_of_bonding": 3, "is_polar": false, "nearest_neighbours_Å": {"Cu–P": 2.28, "Mg–P": 2.76}, "neighbours": {"Mg": "6 P (2 at 2.76 and 4 at 2.95 Å) [MgP₆ octahedron, angles 79 to 101°]", "Cu": "3 P (1 at 2.28 and 2 at 2.37 Å) and 6 Cu (1 at 2.53, 4 at 2.66 and 1 at 2.69 Å)", "P": "6 Cu (2 at 2.28 and 4 at 2.37 Å) and 3 Mg (1 at 2.76 and 2 at 2.95 Å)"}, "shortest_distances_of_other_pairs_Å": {"Mg–Cu": 3.04, "Mg–Mg": 3.73}, "lowest_mixture_of_other_formulas": [{"formula": "Cu2P", "space_group": "Fm-3m", "share_of_atoms": 0.429, "formation_energy_eV_per_atom": -0.123, "structure_is_from": "Alexandria"}, {"formula": "MgCuP", "space_group": "Pnma", "share_of_atoms": 0.429, "formation_energy_eV_per_atom": -0.511, "structure_is_from": "the Materials Project"}, {"formula": "Cu", "share_of_atoms": 0.143}], "energy_above_that_mixture_meV_per_atom": 10}, "notes_on_the_results": {"notes": ["Through its 6 P, Mg shares edges with 2 Mg and 12 Cu, and corners with 8 Mg (Mg–P–Mg 141°) and 12 Cu. Through its 3 P, Cu shares edges with 3 Mg and 1 Cu, and corners with 3 Mg and 13 Cu (Cu–P–Cu 70 to 145°).", "The relaxed crystal is itself among the listed phases, one built by analogy with a form of CaCu₄P₂.", "No lower state came from starting with parallel spins.", "Its electrons could fill whole bands, but these overlap the next by at least 0.98 eV."]}, "run_times": {"relaxation_and_ground_state": ["The learned potential PET-MAD, first guess at the structure, which DFT may not use (14 atoms): 13 s on 4 vCPUs (AMD EPYC).", "r²SCAN single point, 5 runs (14 atoms): from 11 s (160 k-points, light settings) to 23 s (448 k-points) on 4 vCPUs (AMD EPYC), summing to 86 s.", "r²SCAN relaxation (14 atoms, 192 k-points, 6 steps): 19 s on 16 vCPUs (AMD EPYC).", "r²SCAN single point with band energies (14 atoms, 224 k-points, bands at 138 k-points): 13 s on 16 vCPUs (AMD EPYC).", "Together these used 15 vCPU-minutes."]}}